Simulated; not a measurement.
{"formula": "Cu2HgI4", "space_group": "P-42m", "property": "Raman spectrum", "method": {"name": "harmonic modes at Γ, from force constants by displacements in r²SCAN+rVV10, and Born charges and Raman tensors by perturbation theory in r²SCAN, with Placzek's formula for a powder's areas at 532 nm and 300 K, off resonance", "program": "The DFT code, with our own scripts for the modes, their symmetries and their areas", "known_error": "In our tests on 40 insulators, half of 110 measured Raman lines were met within 1.4%, and nine in ten within 7%."}, "notes": ["Strongest means of largest area. Widths aren't calculated, and a narrow line may stand taller.", "Only a few kinds of bond are examined in naming a mode's motion, so it may also stretch others.", "Polar modes are given at their transverse frequencies, with only the Raman area that is scattered within about 15 cm⁻¹ of those. Their longitudinal and oblique waves scatter at other frequencies, and are left out of the lines, the total and the shares.", "Copper's filled 3d levels lie too high in r²SCAN, which often makes the gap far too narrow, so the electrons' response may be several times too large.", "Stability away from Γ wasn't calculated.", "The values leave out spin–orbit coupling.", "The remaining notes are on the crystal's structure and ground state.", "r²SCAN binds monovalent Cu in halides too weakly against divalent Cu and the metal, by 0.3 to 0.5 eV for each Cu atom in our tests against measurement. So it makes the real CuCl, CuBr and CuI unstable, and halides with less Cu too stable.", "r²SCAN+rVV10 puts Cu's and Ag's filled d levels too high, so such a compound's gap is typically 1 to 2 eV too narrow, and can close.", "With spin–orbit coupling a gap in r²SCAN+rVV10 is usually too narrow, so it needn't be nearer the real one than the gap without."], "caution": "Some of these results are doubtful; see the notes after them.", "values": {"lines_allowed_by_symmetry": 11, "strongest_line_cm-1": null, "strongest_line_percent_of_area": null, "strongest_line_efficiency_1e-9_per_cm_per_sr": null, "total_efficiency_1e-9_per_cm_per_sr": null, "lines": [{"frequency_cm-1": 32, "symmetry": "E", "area_percent_of_strongest": null, "kinetic_energy_and_motion": "Hg 42%, I 41%, Cu 18%"}, {"frequency_cm-1": 40, "symmetry": "B2", "area_percent_of_strongest": null, "kinetic_energy_and_motion": "I 53%, Hg 45%"}, {"frequency_cm-1": 50, "symmetry": "E", "area_percent_of_strongest": null, "kinetic_energy_and_motion": "I 67%, Cu 32%"}, {"frequency_cm-1": 92, "symmetry": "A1", "area_percent_of_strongest": null, "kinetic_energy_and_motion": "I 100%"}, {"frequency_cm-1": 118, "symmetry": "E", "area_percent_of_strongest": null, "kinetic_energy_and_motion": "I 48%, Hg 30%, Cu 22%"}, {"frequency_cm-1": 121, "symmetry": "B2", "area_percent_of_strongest": null, "kinetic_energy_and_motion": "I 69%, Hg 31%"}, {"frequency_cm-1": 125, "symmetry": "B1", "area_percent_of_strongest": null, "kinetic_energy_and_motion": "I 100%"}, {"frequency_cm-1": 125, "symmetry": "E", "area_percent_of_strongest": null, "kinetic_energy_and_motion": "Cu 61%, I 39%; stretches Cu–I"}, {"frequency_cm-1": 130, "symmetry": "B2", "area_percent_of_strongest": null, "kinetic_energy_and_motion": "Cu 82%, I 17%; stretches Cu–I"}, {"frequency_cm-1": 134, "symmetry": "A1", "area_percent_of_strongest": null, "kinetic_energy_and_motion": "I 100%"}, {"frequency_cm-1": 143, "symmetry": "E", "area_percent_of_strongest": null, "kinetic_energy_and_motion": "Cu 52%, I 45%; stretches Cu–I"}], "optical_modes_by_where_symmetry_allows_them": {"Raman": "2A1 + B1", "Raman and infrared": "3B2 + 5E", "neither Raman nor infrared": "2A2"}, "mean_electronic_permittivity": 6.58}, "structure": {"cell": {"a": 6.037, "c": 6.227}, "sites": [["Cu", "2e", 0.5, 0, 0], ["Hg", "1b", 0.5, 0.5, 0.5], ["I", "4n", 0.2308, 0.2308, 0.2371]], "relaxed_in": "r²SCAN+rVV10", "starting_structure": "a calculated one from the Materials Project"}, "ground_state": {"method": "r²SCAN+rVV10", "program": "dft", "energy_above_hull_meV_per_atom": 10, "magnetic_order": "none"}, "notes_on_the_results": {"notes": ["In r²SCAN+rVV10 the least direct gap is only 0.66 eV, under our limit of 0.7 eV, below which a response of third order depends strongly on the gap, and may not be converged. So the lines' areas are unsettled, and nothing that rests on them counts as a value.", "Its lines under 50 cm⁻¹ aren't counted among the strongest, in the shares or in the efficiencies. They lie close to the laser's own line, and their areas go nearly as the inverse square of an unsure frequency. As calculated, and in percent of the strongest line above 50 cm⁻¹, those areas are 23 at 32, 21 at 40 and 1 at 50 cm⁻¹.", "By the unsettled areas, the line of largest area above 50 cm⁻¹, at 134 cm⁻¹ and of symmetry A1, has an efficiency of 20379 × 10⁻⁹ per cm and steradian, and 66% of the area of all the transverse lines above 50 cm⁻¹. Together, they have 30953 × 10⁻⁹ per cm and steradian.", "In the vibration at 134 cm⁻¹, with the largest move of an atom taken as 0.1 Å, the first-order changes of length include +0.04 Å for Cu–I (2.60 Å long) and −0.10 Å for Hg–I (2.82 Å long).", "With a least direct gap of only 0.66 eV in r²SCAN+rVV10, the Raman strengths are rough, and in our test a gap of 1.2 eV gave ZnO the wrong strongest line. They grow fast as a gap narrows, so any error in the gap shows in them, and a laser of 2.33 eV that is near the real gap, or above it, gives other strengths, by resonance."]}, "run_times": {"this_property": ["r²SCAN+rVV10 finite-difference Γ-point phonons with their ground state (7 atoms, 180 k-points): 97 s on 16 vCPUs (Intel Xeon).", "r²SCAN DFPT permittivity and Born charges with their ground state (7 atoms, 180 k-points, 8×8×8 k-mesh for the density and further k-points of its own for the field's response): 67 s on 16 vCPUs (Intel Xeon).", "r²SCAN DFPT Raman tensors and χ⁽²⁾ with their ground state (7 atoms, 4×4×4 k-mesh, 9×9×9 k-mesh for the density and further k-points of its own for the field's response): 15 min on 16 vCPUs (Intel Xeon).", "Together these used 4.7 vCPU-hours."]}}